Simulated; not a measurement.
{"fragment": "SiF2", "formula": "SiF2", "face": "NiSi₂(111)", "about": "Part of a network of reactions for the thermal atomic layer deposition of NiSi2 on itself. The slab was cut from the crystal at rev-vdW-DF2's lattice (a = 5.437 Å), and is 10.9 Å thick, with its lowest 50% of atoms held and Si outermost. In rev-vdW-DF2 it had the lowest surface energy of 18 endings of 9 low-index faces that aren't polar, each in its smallest cell, at chemical potentials midway between those of the film's equilibria with its two neighbouring solids. In rev-vdW-DF2's tests of this slab with Cl, CO and an adatom, a finer k-mesh than the energies' moved an energy of adsorption by up to 0.02 eV (2.5%), a wider cell (where the site was the same) by 0.009 eV (1.1%), and more held layers by 0.01 eV (1.2%), where the percentages are of those energies' mean size.", "method": "Plane-wave PAW DFT. rev-vdW-DF2 made the structures and vibrations, from starts that learned potentials proposed, and r²SCAN+rVV10, optB88-vdW and RPBE are single points on those structures. optB88-vdW is close kin to rev-vdW-DF2, so their agreement shows little, and RPBE has no dispersion, so it binds large fragments too weakly. A star marks what is adsorbed. Each fragment is alone in its cell on a clean face, where a film that grows is crowded and rough. Energies are electronic, with no zero-point energy unless they say so. The slab is Ni36Si72, with its lowest 54 atoms held, in a cell of 1.15 nm² by 27.5 Å, with a dipole correction. Its k-mesh is 2×2 shifted for structures and 3×3 shifted for energies, which are extrapolated from a Gaussian smearing of 0.2 eV. Each energy had a search for lower electronic states. rev-vdW-DF2's also tested for a magnet, and the other methods have spin only where it found one. Free molecules and solids were relaxed in rev-vdW-DF2 too, in cells and meshes of their own, and each method has one cutoff for them and the slab. Atoms count as bonded within 1.22 times the sum of their covalent radii plus 0.1 Å, and hollows of different stacking aren't told apart. Wavenumbers are with the slab held still, so by the reduced mass the stretch of a bond to one of its atoms is too low, by up to about half where that atom is much the lighter.", "search": "The learned potential PET-MAD relaxed 112 starts, which were made by docking it at random sites. It then tried 64 changes to the lowest. Another learned potential relaxed 144 more starts. DFT relaxed 4 of the proposed structures.", "known_errors": ["Against 9 binding energies of H, O and small molecules on Ru, Rh and Ir, derived from measurements, the mean absolute error was 0.33 eV (29% of the mean size) in rev-vdW-DF2, 0.49 (43%) in r²SCAN+rVV10, 0.33 (29%) in optB88-vdW and 0.29 (25%) in RPBE. In rev-vdW-DF2, all of them were too strong. RPBE's error is mostly that of NH₃ and two alkanes, which it binds too weakly or not at all. In rev-vdW-DF2, 7 differences between them of over 0.2 eV (0.61 on average) were 25% off, and 100% had the right sign. So rev-vdW-DF2 missed our pass mark (0.2 eV and 25%, with differences under 50% off and 85% right in sign). Trends between faces are barely tested. No measured case had a halogen, a precursor or a large ligand, or was on Mo or a compound.", "A random 75 early fragments were searched again, about three times as hard and from another seed. In rev-vdW-DF2 that found a state over 0.1 eV lower (3% of a mean formation energy) in 6 of them, by at most 0.8 eV. The larger ones among them had had about 50 to 65 starts on PET-MAD, where later ones have 112."], "first_starts_that_became_something_else_on_PET-MAD": {"SiF* + F*": 16, "2 F* + Si*": 1}, "adsorption_energy_eV": {"reaction": "SiF2(g) → SiF2*", "rev-vdW-DF2": -1.43, "r²SCAN+rVV10": -1.78, "optB88-vdW": -1.45, "RPBE": -1.08, "range": "0.70 eV, 49% of their mean size (0.35 eV without RPBE)", "signs": "agree"}, "formation_energy_eV": {"reaction": "2 HF(g) + SiH4(g) → SiF2* + 3 H2(g)", "rev-vdW-DF2": -2.53, "r²SCAN+rVV10": -2.64, "optB88-vdW": -2.64, "RPBE": -1.97, "range": "0.67 eV, 27% of their mean size (0.11 eV without RPBE)", "signs": "agree"}, "desorption": {"about": "Whole, by detailed balance with an ideal gas, assuming that every collision sticks with no barrier, on 15 sites a nm². It may react sooner. The adsorbate's atoms vibrate harmonically on a rigid slab, with imaginary modes and those under 50 cm⁻¹ raised to that, which understates the entropy of what is loosely bound.", "°C": [200, 300, 400], "rev-vdW-DF2_zero_point_change_on_adsorbing_eV": 0.06, "free_energy_of_adsorption_at_10_Pa_eV": {"rev-vdW-DF2": [-0.14, 0.11, 0.36], "r²SCAN+rVV10": [-0.49, -0.24, 0.01], "optB88-vdW": [-0.16, 0.09, 0.34], "RPBE": [0.21, 0.46, 0.71]}, "log10_rate_constant_per_s": {"rev-vdW-DF2": [2.5, 4.9, 6.6], "r²SCAN+rVV10": [-1.2, 1.9, 4.0], "optB88-vdW": [2.3, 4.8, 6.5], "RPBE": [6.2, 8.0, 9.2], "range": [7.4, 6.1, 5.2], "range_without_RPBE": [3.7, 3.0, 2.6]}}, "in_rev-vdW-DF2": {"bonded": "Si to 2 Si", "bonds_to_the_slab_Å": {"Si2–Si(s)": [2.43, 2.43]}, "own_bonds_Å": {"F1–Si2": 1.61, "Si2–F3": 1.61}, "bader_charge_e": -0.07, "bader_charges_e": {"F1": -0.86, "Si2": 1.65, "F3": -0.86}, "work_function_eV": {"clean": 4.74, "with_it": 5.2}, "largest_move_of_a_slab_atom_Å": 0.21, "wavenumbers_cm-1": "53 107 113 130 169 308 338 794 840", "poses_and_their_eV_above_it_on_the_structures_mesh": [["Si to 2 Si", 0.0], ["Si to 1 Ni and 1 Si", 0.13]], "structure_Å": "F1 0.00 0.00 2.67; Si2 -1.14 0.66 1.74; F3 -2.18 1.26 2.82; Si(s) -2.04 -0.90 0.11; Si(s) -0.24 2.21 0.11"}, "run_times": ["a search for a fragment's poses with the learned potential PET-MAD (111 atoms): 612 s on 16 vCPUs (AMD EPYC).", "relaxations with a learned potential, and not DFT (111 atoms): 16 s on one shared H100.", "rev-vdW-DF2 relaxation of a slab, 5 runs (108 to 111 atoms): 33 to 205 s each on 16 vCPUs (AMD EPYC, Intel Xeon).", "rev-vdW-DF2 single point on a slab, with a search for lower electronic states, 3 runs (108 to 111 atoms): 26 to 305 s each on 16 vCPUs (AMD EPYC).", "r²SCAN+rVV10 single point on a slab, with a search for lower electronic states, 2 runs (108 to 111 atoms): 128 to 257 s each on 16 vCPUs (AMD EPYC, Intel Xeon).", "optB88-vdW single point on a slab, with a search for lower electronic states, 2 runs (108 to 111 atoms): 41 to 47 s each on 16 vCPUs (AMD EPYC).", "RPBE single point on a slab, with a search for lower electronic states, 2 runs (108 to 111 atoms): 45 to 47 s each on 16 vCPUs (AMD EPYC).", "rev-vdW-DF2 force constants of an adsorbate by finite differences in the DFT code (111 atoms): 395 s on 16 vCPUs (AMD EPYC)."]}